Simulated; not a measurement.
{"formula": "RhSnSbO6", "space_group": "P4_2nm", "property": "lattice thermal conductivity", "of": {"temperature_K": 600}, "method": {"name": "the phonons' Boltzmann equation with three-phonon, four-phonon and isotope scattering, and wave-like tunnelling between branches, on forces from r²SCAN", "program": "The DFT code, phono3py 4.13 and FourPhonon 1.3, with our own scripts for the force constants", "known_error": "In our test of r²SCAN near 300 K on 44 crystals that are bonded in three dimensions, it lay typically 13% above single crystals' measured values and 50% above polycrystals', and one in ten was off by a factor of 2."}, "notes": ["The conductivity is a mean over directions, for the perfect lattice as it is at 0 K, whether or not that survives to this temperature.", "The force constants were fitted to the forces in 78 randomly displaced supercells, with Born charges found by perturbation theory with r²SCAN.", "The strongest bonds set the cubic forces' share, which says little of a loosely held atom.", "The carriers' medians are weighted by the heat that each mode carries, and that of the free path needn't be the product of the other two. These medians follow whichever modes still carry the heat, so more scattering can raise them.", "Branches are counted from the lowest at each wavevector.", "The phonons' mesh has 405 wavevectors, and a listed mode's share of the heat is that of all its equivalent wavevectors together. The modes nearest Γ also stand for the longer waves that the mesh misses, so their shares, and those of the lowest frequencies, depend on the mesh.", "Tunnelling between branches is in the conductivity, and is left out of the shares of the heat and of the medians.", "The crystal is taken as perfectly ordered, and any mixing of its elements on one kind of site, as in a solid solution, would usually lower the conductivity, and greatly if their masses differ widely.", "An element's sites are numbered in the order in which the structure lists them.", "Wavevectors q are in the reciprocal axes of the conventional cell.", "The values leave out spin–orbit coupling.", "The remaining notes are on the crystal's structure and ground state.", "In our tests on compounds of Rh, Ir, Pd, Pt or Au with oxygen or a halogen, the gap in r²SCAN was typically 30 to 50% narrower than HSE06's, which may itself be too wide."], "values": {"conductivity_W_per_m_K": 15, "conductivity_by_axis_W_per_m_K": {"a": 13, "b": 13, "c": 18}, "isotopically_pure_conductivity_W_per_m_K": 15, "conductivity_in_100_nm_grains_W_per_m_K": 9.8, "conductivity_by_axis_within_one_100_nm_grain_W_per_m_K": {"a": 9.0, "b": 9.0, "c": 11}, "frequency_below_which_heat_is_carried_in_100_nm_grains_cm-1": {"50%": 115, "90%": 253}, "percent_of_heat_by_the_lowest_three_branches_in_100_nm_grains": 53, "lattice_thermal_diffusivity_mm2_per_s": 4.5, "isochoric_heat_capacity_MJ_per_m3_K": 3.29, "heat_carriers": {"median_free_path_nm": 41, "median_speed_km_per_s": 3.7, "median_lifetime_ps": 9.4, "percent_of_heat_capacity_that_carries_half_the_heat": 1.3}, "frequency_below_which_heat_is_carried_cm-1": {"50%": 98, "90%": 222}, "percent_of_heat_by_frequency_cm-1": {"0 to 50": 16, "50 to 100": 37, "100 to 150": 26, "150 to 200": 9, "200 to 250": 6, "250 to 300": 4, "over 300": 3}, "percent_of_heat_by_branch": {"1": 27, "2": 17, "3": 20, "4": 5, "5": 8, "6": 2, "7 to 54": 21}, "modes_that_carry_the_most_heat": [{"branch": 3, "at": "q = (1/9, 0, 1/5)", "equivalent_wavevectors": 8, "frequency_cm-1": 76, "speed_km_per_s": 7.3, "lifetime_ps": 20, "percent_of_heat": 4.6}, {"branch": 3, "at": "q = (0, 0, 1/5)", "equivalent_wavevectors": 2, "frequency_cm-1": 58, "speed_km_per_s": 8.1, "lifetime_ps": 54, "percent_of_heat": 4.2}, {"branch": 1, "at": "q = (1/9, 0, 0)", "equivalent_wavevectors": 4, "frequency_cm-1": 30, "speed_km_per_s": 3.8, "lifetime_ps": 80, "percent_of_heat": 3.1}, {"branch": 5, "at": "q = (1/9, 0, 2/5)", "equivalent_wavevectors": 8, "frequency_cm-1": 124, "speed_km_per_s": 7.4, "lifetime_ps": 14, "percent_of_heat": 2.5}, {"branch": 1, "at": "q = (1/9, 0, 1/5)", "equivalent_wavevectors": 8, "frequency_cm-1": 39, "speed_km_per_s": 3.7, "lifetime_ps": 42, "percent_of_heat": 2.5}, {"branch": 3, "at": "q = (1/9, 0, 0)", "equivalent_wavevectors": 4, "frequency_cm-1": 48, "speed_km_per_s": 6.0, "lifetime_ps": 23, "percent_of_heat": 2.3}, {"branch": 1, "at": "q = (2/9, 1/9, 1/5)", "equivalent_wavevectors": 16, "frequency_cm-1": 60, "speed_km_per_s": 4.2, "lifetime_ps": 15, "percent_of_heat": 1.8}, {"branch": 2, "at": "q = (1/9, 1/9, 1/5)", "equivalent_wavevectors": 8, "frequency_cm-1": 59, "speed_km_per_s": 4.5, "lifetime_ps": 20, "percent_of_heat": 1.6}], "heat_capacity_weighted_anharmonic_linewidth_percent_of_frequency": 1.4, "cubic_forces_at_classical_thermal_displacements_percent_of_harmonic": 19, "four_phonon_percent_of_heat_carrying_phonons_scattering": 10, "tunnelling_percent_of_conductivity": 4}, "structure": {"cell": {"a": 4.673, "c": 9.451}, "sites": [["Rh", "2a", 0, 0, 0], ["Sn", "2a", 0, 0, 0.3331], ["Sb", "2a", 0, 0, 0.6657], ["O", "4c", 0.1891, 0.1891, 0.8299], ["O", "4c", 0.193, 0.193, 0.5037], ["O", "4c", 0.1972, 0.1972, 0.1659]], "relaxed_in": "r²SCAN", "starting_structure": "a calculated one from the Alexandria database"}, "ground_state": {"method": "r²SCAN", "program": "dft", "energy_above_hull_meV_per_atom": 2, "magnetic_order": "none"}, "notes_on_the_results": {"notes": ["The conductivity would be 12% higher without four-phonon scattering, and 1% higher in the relaxation-time approximation.", "Our own correction for the longest sound waves, which phono3py's mesh samples poorly, gives 11% of the conductivity.", "The grains' walls are taken to scatter every phonon. The conductivity in grains includes 0.63 W/(m K) of tunnelling, which was calculated again with the walls' scattering added to the modes' widths. The values by axis within one grain include tunnelling.", "Tunnelling isn't calculated again for the mean values without four-phonon scattering and with one isotope of each element, but is held at 0.62 W/(m K).", "By the fitted force constants, the lowest optical mode at Γ is 98 cm⁻¹, moving the atoms mostly perpendicular to c, with 100% of its kinetic energy on O (37% on O3 and 35% on O1); and the lowest mode of the waves that double the cell, at Z, is 62 cm⁻¹, moving the atoms mostly perpendicular to c, with 32% of its kinetic energy on Sn, 30% on Sb, 19% on O and 19% on Rh. A mode can be low because its atoms are heavy, so these shares needn't show which atom is held most loosely.", "A separate calculation of its harmonic spectrum, by frozen waves, found no imaginary mode at its own wavevectors."]}, "run_times": {"this_property": ["Drawing of randomly displaced supercells: 3 s on 4 vCPUs (Intel Xeon).", "r²SCAN single point, 82 runs: from 9 s (54 atoms, 12 k-points) to 62 s (90 atoms, 3×3×3 k-mesh) on 16 vCPUs (AMD EPYC), summing to 24 min.", "r²SCAN DFPT permittivity and Born charges with their ground state (18 atoms, 100 k-points, further k-points of its own for the field's response): 42 s on 16 vCPUs (AMD EPYC).", "phono3py and FourPhonon, phonon Boltzmann transport with three-phonon scattering and randomly sampled four-phonon processes, after a fit of force constants to given forces (18 atoms, 405 three-phonon q-points): 2.9 min on 16 vCPUs (AMD EPYC).", "Together these used 7.4 vCPU-hours."]}}